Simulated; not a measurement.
{"property": "core-level binding energies and their shifts (XPS)", "surface": "Ru(0001), with a full layer of H in fcc hollows", "species": "CH3 (methyl radical), after a reaction on the surface. It has become CH4 (with H from the slab, with no bond to the surface). Within the slab 3 Ru–H bonds opened.", "structure_from": "r²SCAN+rVV10 in our DFT code relaxed it, after a search with a learned potential. That search was for the whole adsorbate and met this product on the way, so other products may lie lower, and the barrier to it wasn't calculated. In that functional it lies at -1.94 eV from the clean slab and the free adsorbate.", "series": ["Core levels of the products of the adsorption of CHx on Ru(0001), with a full layer of H in fcc hollows, changing the number of H", "Core levels of the products of the adsorption of the radicals CH3, NH2, OH and F on Ru(0001), with a full layer of H in fcc hollows, changing the element", "Core levels of the products of the adsorption of CH3 on Ru(0001), changing how the surface is ended"], "slab": "The slab was cut from the bulk crystal, with 4 atomic layers. The lowest 2 are held at the bulk's places. Here its cell has 64 Ru, 19 H and C in all, on 1.01 nm², which makes 0.99 of the added species per nm².", "definition": "A binding energy is the energy that takes one electron out of that atom's core shell, with the other electrons relaxed and the nuclei held, as in the main line of an X-ray photoelectron spectrum (XPS). It counts from the Fermi level. For a shift from a gas, the clean face's work function is added. A shift is this line less the other, so that a positive one is a higher binding energy. Its initial-state part is the change in the depth of the shell's Kohn–Sham level without a hole, and its final-state part is the rest, which is negative where the hole is better screened. Satellites, multiplets and vibrations are left out.", "method": "Plane-wave PAW DFT in VASP 6.6.1, in r²SCAN, RPBE and PBEsol, all on that one structure, with a cutoff of 450 eV, real-space projectors, Gaussian smearing of 0.15 eV, a shifted 3×3 mesh, and the Coulomb kernel cut off across the vacuum. The PAW files are Ru, H and C. Each energy is the difference of two self-consistent total energies, with and without the hole (ΔSCF). The hole is spherical and has no spin, and the rest of the core is frozen. The runs have no spin. The electron goes to the Fermi level. Our own classical correction, for a charge and its mirror image with the calculated dipole, takes out the repulsion of the hole's periodic images. Charges are Bader's, from critic2, and count the hole's own. They're only a rough guide to a shift, since a hole makes its atom's basin swell, and the border between two atoms of one element moves easily. So a species' gain of Bader electrons overstates what the hole draws from the slab, most of all where its atom is bonded to the surface. A bond here is a distance within about 0.4 Å of the sum of two covalent radii.", "scale": "The calculation gives only differences, so each functional is made to match one measured line of each element, which no shift depends on: C 1s at 290.84 eV in CH4 gas (as given by Wang and Chong, 2025); Ru 3d5/2 at 280 eV from the Fermi level in ruthenium (as given by the X-Ray Data Booklet).", "known_errors": "Our lab check was on faces of metals, clean and with atoms or small molecules. r²SCAN missed 19 measured shifts of the substrate's own top atoms by 0.07 eV on average, or 20% of their mean size (RPBE by 0.06 eV and PBEsol by 0.06 eV), and by 0.1 at most, and had the right sign in 15 of the 15 of 0.2 eV or more. It missed 34 binding energies by 0.20 eV on average, or 0.05% (RPBE by 0.26 eV and PBEsol by 0.27 eV), and by 0.7 at most. In a change of those from one species or surface to another it missed by 0.29 eV, or 23% of the changes' mean size. That met our own marks. On the molecules by which we chose the PAW files, r²SCAN's shifts differed on average from those of all-electron PySCF, whose whole core relaxes, by 0.05 eV for C (1%; 10 molecules; 0.03 eV in the final-state part alone) and 0.34 eV for Ru (5%; 3 molecules; 0.07 eV in the final-state part alone). In tests on Al, Cu or Ru, a line moved by 0.02 eV on average and 0.07 at most with the holes twice as far apart, at the same coverage (6 holes, in PBEsol); by 0.01 eV on average and 0.02 at most with a finer k-mesh (6 holes, in PBEsol); by 0.04 eV on average and 0.14 at most with a cutoff of 600 eV and exact projectors (6 holes, in r²SCAN). At the top of a tall species the holes' distance moved one by 0.11 eV. No thicker slab of a metal was tested. No shift of a surface species from a free molecule was checked against measurements, and such a one also has the error of the face's vacuum level. The lines are for this coverage, and include the field of the species in the other cells. In three PBEsol tests outside metals, a quarter of the coverage moved a line by 0.14 to 0.37 eV, or 14 to 27% of the species' change to the vacuum level. A line also depends on its structure: bonds 0.02 Å shorter moved one molecule's Hf 4f by 0.22 eV.", "substrate": {"about": "Its own lines are of a hole in a supercell of 96 atoms of the bulk crystal, at the slab's calculated lattice. The scales' crystals have lattices of their own, so even a pure metal's line can differ a little from the one that sets its scale.", "binding_energy_eV": {"Ru 3d5/2": {"r²SCAN": 279.99, "RPBE": 280.0, "PBEsol": 279.99}}, "clean_face's_work_function_eV": {"r²SCAN": 5.0, "RPBE": 4.84, "PBEsol": 5.03}, "work_function_with_the_species_in_r²SCAN_eV": 4.96}, "lines": [{"line": "C 1s", "atom": "C1", "which_is": "C in CH4 (which has no bond to the surface), bonded to 4 H", "atoms_like_it_with_itself": 1, "bond_lengths_ang": {"H": [1.09, 1.09, 1.09, 1.09]}, "height_over_the_clean_face's_outermost_heavy_atom_ang": 3.6, "binding_energy_eV": {"r²SCAN": 284.11, "RPBE": 284.18, "PBEsol": 283.97}, "shifts": [{"from": "free CH4's C bonded to 4 H", "eV": {"r²SCAN": -1.72, "RPBE": -1.82, "PBEsol": -1.84}, "initial-state_part_in_r²SCAN_eV": 0.19, "final-state_part_in_r²SCAN_eV": -1.91}], "in_r²SCAN": {"bader_charge_without_and_with_the_hole_e": [-0.08, -1.15], "species'_gain_of_bader_electrons_with_the_hole": 0.13, "correction_for_the_hole's_images_already_included_eV": -0.3}}, {"line": "Ru 3d5/2", "atom": "Ru2", "which_is": "surface Ru bonded to 2 H and 9 Ru", "atoms_like_it_with_itself": 3, "bond_lengths_ang": {"H": [1.89, 1.89], "Ru": "2.60 to 2.72"}, "height_over_the_clean_face's_outermost_heavy_atom_ang": 0.0, "binding_energy_eV": {"r²SCAN": 279.74, "RPBE": 279.75, "PBEsol": 279.74}, "shifts": [{"from": "the substrate's own line", "eV": {"r²SCAN": -0.25, "RPBE": -0.25, "PBEsol": -0.25}, "initial-state_part_in_r²SCAN_eV": -0.18, "final-state_part_in_r²SCAN_eV": -0.07}], "in_r²SCAN": {"bader_charge_without_and_with_the_hole_e": [0.13, -0.18], "correction_for_the_hole's_images_already_included_eV": 0.0}}], "agreement_of_the_functionals": {"shifts_whose_sign_they_agree_on": 2, "shifts_whose_sign_they_disagree_on": 0, "their_mean_span": "0.06 eV, or 6% of the shifts' mean size"}, "clean_face's_top_atoms'_binding_energies_in_r²SCAN_eV": ["Ru bonded to 3 H and 9 Ru, 0.0 Å deep: 279.77", "Ru bonded to 12 Ru, 2.1 Å deep: 280.10"], "structure": {"about": "In Å, with z along the outward normal. The atoms with lines are numbered, and the rest of the species and the slab's nearest atoms follow.", "cell_ang": [[10.788, 0.0, 0.0], [-5.394, 9.343, 0.0], [0.0, 0.0, 22.0]], "atoms": ["C1 0.00 0.00 0.00", "Ru2 -1.30 0.79 -3.61", "H 0.87 0.54 -0.38", "H 0.02 0.01 1.09", "H -0.91 0.48 -0.35", "H 0.03 -1.03 -0.36", "H -2.66 0.01 -2.55", "H -1.30 2.35 -2.55", "Ru -1.33 -0.75 -5.69", "Ru -2.67 1.58 -5.68", "Ru 0.02 1.59 -5.69", "Ru 0.02 -1.51 -3.61", "Ru 1.35 0.79 -3.61", "Ru 0.03 3.12 -3.58", "Ru -2.66 -1.52 -3.58", "Ru -2.68 3.14 -3.58", "Ru -4.02 0.81 -3.58", "H -1.33 -2.29 -2.55", "H 1.38 -2.29 -2.55", "H 1.36 2.36 -2.55", "H 2.71 0.01 -2.55", "H -4.01 2.36 -2.54"]}, "run_times": ["the ground state of a slab in VASP, in PBEsol and then RPBE and then r²SCAN (84 atoms): 1,894 s on 16 vCPUs (AMD EPYC).", "a core hole of a slab in VASP, in PBEsol and then RPBE and then r²SCAN, 2 runs (84 atoms): 2,070 to 2,112 s each on 16 vCPUs (AMD EPYC, Intel Xeon)."]}